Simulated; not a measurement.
{"formula": "TeSe2", "space_group": "C2", "property": "orbital make-up of the electronic states", "method": {"name": "r²SCAN+rVV10, with Löwdin's projections of the states", "program": "our DFT code", "known_error": "In our tests on 61 crystals, our DFT code and VASP agreed within 0.05 eV on a centre and 1 point on a share nine times in ten, but another choice of orbitals often changes a share by 10 to 60% of itself, and typically moves a centre by 0.1 eV, or by 0.3 for an early metal's d and 0.7 for a metal's p."}, "notes": ["Our DFT code projects the states on free atoms' orbitals, made orthogonal by Löwdin's method, and our own script averages over energy, so counts and shares are approximate.", "A shell's centre is the mean energy of the middle 80% of its filled states, over all its element's atoms, and its marks are the means around their 10% and 90% points. Its count includes its share of the bonds, so a formally empty shell has one too.", "Energies are from the valence-band top, and states are counted down to −17 eV. A shell may have gaps between its marks, so its centre is a mean and needn't be a level. Weight in a distant band can pull a mark far out, and the centre too.", "The shares of the highest filled and the lowest empty state are means over any states that are degenerate with them. Those within 0.3 eV can differ, since a flatter band nearby can outweigh that state.", "The rest of the states lies in shells that aren't named, such as most elements' outer s, or in no orbital, as between the atoms.", "These states are calculated without spin–orbit coupling, which would split Se 4p and Te 5p.", "The remaining notes are on the crystal's structure and ground state.", "Without spin–orbit coupling, a narrow gap in r²SCAN+rVV10 of a compound of Sb, Te, Hg or Tl can be too wide as well as too narrow."], "values": {"filled_shells": {"Te 5s": {"electrons_per_atom": 1.9, "centre_eV": -11.08, "lower_mark_eV": -14.2, "upper_mark_eV": -5.9}, "Te 5p": {"electrons_per_atom": 3.8, "centre_eV": -3.05, "lower_mark_eV": -7.2, "upper_mark_eV": -0.8}, "Se 4p": {"electrons_per_atom": 4.2, "centre_eV": -3.3, "lower_mark_eV": -6.9, "upper_mark_eV": -1.0}}, "shares_within_0.3_eV_of_the_valence_band_top_percent": {"Se 4p": 63, "Te 5p": 30, "Te 5s": 3, "the rest": 5}, "shares_within_0.3_eV_of_the_conduction_band_bottom_percent": {"Se 4p": 53, "Te 5p": 34, "Te 5s": 2, "the rest": 11}, "shares_of_the_highest_filled_state_percent": {"Se 4p": 80, "Te 5p": 11, "Te 5s": 6, "the rest": 3}, "shares_of_the_lowest_empty_state_percent": {"Se 4p": 53, "Te 5p": 32, "Te 5s": 3, "the rest": 13}}, "structure": {"cell": {"a": 7.6, "b": 4.257, "c": 5.345, "beta": 91.11}, "sites": [["Te", "2a", 0, 0, 0], ["Se", "4c", 0.1157, 0.6172, 0.6599]], "relaxed_in": "r²SCAN+rVV10", "starting_structure": "a calculated one from the Materials Project"}, "ground_state": {"method": "r²SCAN+rVV10", "program": "our DFT code", "energy_above_hull_meV_per_atom": 0, "magnetic_order": "none"}, "run_times": {"this_property": ["Our DFT code, r²SCAN+rVV10 single point with density of states (3 atoms, 245 k-points, 2,475-point k-mesh for the density of states): 14 s on 16 vCPUs (AMD EPYC)."]}}